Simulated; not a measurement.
{"formula": "PdSe", "space_group": "P4_2/mbc", "property": "dielectric response", "method": {"name": "r²SCAN perturbation theory, at 0 K", "program": "dft"}, "notes": ["In our tests on crystals that have gaps under 1.5 eV and no Pb or Bi, the electronic permittivity was up to 40% off.", "The indices and the reflectance, at normal incidence, hold well below the gap and above the vibrations, and the polarisability is by Clausius and Mossotti's relation. A single permittivity is a mean over directions, and the single index and the reflectance follow from the mean electronic permittivity. The principal indices are listed lowest first, and the birefringence is their spread.", "Tensors have x along a and y in the plane of a and b, and a Born tensor is that of the atom at its site's listed position, with a row for each direction of the field. An element's sites are numbered in the structure's order.", "The listed frequencies are harmonic, at Γ and transverse, with each degenerate set given once. Stability away from Γ wasn't calculated."], "caution": "Some of these results are doubtful; see the notes after them.", "values": {"static_permittivity": 24.5, "electronic_permittivity": 22.6, "ionic_permittivity": 1.91, "refractive_index": 4.75, "principal_refractive_indices": [4.58, 4.832, 4.832], "birefringence": 0.252, "reflectance_below_the_gap": 0.425, "electronic_polarisability_Å3_per_formula_unit": 8.42, "static_permittivity_tensor": [[25.2, 0, 0], [0, 25.2, 0], [0, 0, 23.0]], "electronic_permittivity_tensor": [[23.3, 0, 0], [0, 23.3, 0], [0, 0, 21.0]], "born_charges_e": [{"site": "Pd1", "mean": -0.72, "tensor": [[-0.04, 0.64, 0.28], [0.64, -0.04, -0.28], [-0.56, 0.56, -2.07]]}, {"site": "Pd2", "mean": -0.71, "tensor": [[-0.62, -0.36, 0], [-0.11, -1.57, 0], [0, 0, 0.07]]}, {"site": "Pd3", "mean": -0.88, "tensor": [[-0.07, -1.16, 0], [-0.47, -1.51, 0], [0, 0, -1.05]]}, {"site": "Se1", "mean": 0.87, "tensor": [[0.55, 0.15, -0.79], [0.15, 0.55, 0.79], [-0.4, 0.4, 1.51]]}, {"site": "Se2", "mean": 0.72, "tensor": [[1.25, -0.1, 0.13], [-0.06, 0.13, -0.16], [-0.22, -0.75, 0.77]]}], "infrared_active_frequencies_cm-1": [46, 65, 78, 91, 93, 97, 101, 105, 108, 114, 129, 139, 160, 179, 194, 202, 212, 219, 221, 231, 232, 236, 242, 245, 259, 263, 264], "permittivity_that_each_adds": [0.01, 0.0, 0.01, 0.26, 0.36, 0.33, 0.05, 0.03, 0.43, 0.01, 0.01, 0.01, 0.0, 0.03, 0.08, 0.1, 0.0, 0.0, 0.0, 0.01, 0.0, 0.02, 0.0, 0.01, 0.03, 0.02, 0.1], "other_optical_frequencies_cm-1": [36, 49, 49, 55, 55, 61, 64, 68, 68, 79, 85, 87, 89, 90, 90, 92, 94, 97, 98, 101, 103, 103, 105, 116, 121, 121, 122, 124, 132, 132, 137, 145, 153, 156, 159, 162, 163, 165, 170, 171, 177, 193, 197, 197, 199, 202, 207, 208, 208, 211, 216, 218, 220, 220, 222, 223, 225, 226, 230, 231, 232, 232, 234, 237, 237, 239, 240, 243, 245, 246, 248, 253, 254, 256, 256, 257, 258, 263, 265], "highest_polar_longitudinal_frequency_cm-1": 266}, "structure": {"cell": {"a": 11.688, "c": 7.057}, "sites": [["Pd", "8g", 0.1128, 0.6128, 0.25], ["Pd", "8h", 0.0448, 0.1303, 0], ["Pd", "8h", 0.2314, 0.3578, 0], ["Se", "8g", 0.4036, 0.9036, 0.25], ["Se", "16i", 0.1103, 0.823, 0.2245]], "relaxed_in": "r²SCAN", "starting_structure": "a measured one from the Crystallography Open Database"}, "ground_state": {"method": "r²SCAN", "program": "dft", "energy_above_hull_meV_per_atom": 0, "magnetic_order": "none"}, "notes_on_the_results": {"notes": ["The k-mesh may be coarse for the vibrations. It wasn't refined further, since a small error in their forces would change the static permittivity by under 4%.", "The least direct gap is only 0.50 eV in r²SCAN, whose gaps are usually too narrow, so the electronic permittivity and the figures that grow with it may be too large. In our tests r²SCAN's ε∞ was 7% above measurement in GaAs, but 29% in Cu₂O, whose band edge has d states.", "Of the 1.91 that the ions add to the mean permittivity, 0.43 comes from the vibration at 108 cm⁻¹ (kinetic energy 85% Pd and 15% Se), 0.36 from that at 93 cm⁻¹ (84% Pd and 16% Se) and 0.33 from that at 97 cm⁻¹ (95% Pd). The lowest vibration that adds 0.1 or more is at 91 cm⁻¹ (83% Pd and 17% Se), and adds 0.26. The polar vibrations' mean frequency, weighted by what each adds and taken over inverse squares, is 108 cm⁻¹.", "The lowest optical vibration's kinetic energy is 56% Pd and 44% Se, and the highest one's 59% Se and 41% Pd.", "The structure's symmetry forbids piezoelectricity.", "The remaining notes are on the crystal's structure and ground state.", "In r²SCAN, a gap as narrow as this crystal's is often half the real one, or less."], "on_the_method": {"known_error": "In our tests against measurements, in r²SCAN, electronic permittivities over 5, in transition metals' compounds, were typically 16% too high (12 crystals), and static ones from 20 to 40 were 16% off (20, mostly measured at room temperature)."}}, "run_times": {"this_property": ["r²SCAN DFPT Γ-point phonons, permittivity and Born charges with their ground state (48 atoms, 54 k-points, further k-points of its own for the field's response): 19 min on 16 vCPUs (AMD EPYC)."]}}